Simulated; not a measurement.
{"formula": "KPaTe2", "space_group": "R-3m", "property": "band gap", "method": {"name": "HSE06, without phonons or spin–orbit coupling", "program": "dft", "known_error": "In our tests HSE06 left no gap in two magnets that are measured to have one of about 1 eV or more."}, "notes": ["The calculation keeps the crystal's symmetry, so it could miss a gap that needs orbitals or charges to order, or atoms to pair.", "The remaining notes are on the crystal's structure and ground state.", "Few compounds of Pa have been made, so a missing competing phase is likelier than usual.", "A partly filled 5f shell has several states in r²SCAN, and a calculation can end in one that is up to 0.1 eV per atom above the lowest, with another gap and another ranking of the magnetic orders. In our tests, r²SCAN's volumes for metals with moments on uranium, plutonium or americium ran from 6% too small to 15% too large.", "The ground state's moments on protactinium are the spins alone, without the orbital moments that spin–orbit coupling brings. The real moments on protactinium, and their order, may be quite different, and in many such metals they vanish.", "DFT can miss strong correlation in the 5f bands of protactinium, so the real states at the Fermi level may be quite different.", "r²SCAN+rVV10 can give a metal moments that are too large, or that the real one lacks, and can choose the wrong order."], "caution": "The crystal's structure or ground state is in some doubt; see the notes after the results.", "values": {"band_gap_eV": 0.0}, "structure": {"cell": {"a": 4.411, "c": 25.078}, "sites": [["K", "3a", 0, 0, 0], ["Pa", "3b", 0, 0, 0.5], ["Te", "6c", 0, 0, 0.2402]], "relaxed_in": "r²SCAN+rVV10", "starting_structure": "a calculated one from the Open Quantum Materials Database"}, "ground_state": {"method": "r²SCAN+rVV10", "program": "dft", "energy_above_hull_meV_per_atom": 17, "band_gap_eV": 0.0, "band_gap_with_spin_orbit_eV": 0.0, "magnetic_order": "antiferromagnetic", "kind_of_order_is_decided_in_this_method": false}, "notes_on_the_results": {"notes": ["The remaining notes are on the crystal's structure and ground state.", "The magnetic order is undecided, since the lowest states are too close to rank with confidence.", "A distortion to a lower symmetry strains the crystal by up to 2.2%, which is averaged out in the structure that is given.", "Spin–orbit coupling takes the ground state's density of states at the Fermi level from 0.39 to 0.49 per eV per atom."]}, "run_times": {"this_property": ["HSE06 single point with band energies (8 atoms, 60 k-points, bands at 8 k-points, spin-polarised): 26 min on 16 vCPUs (Intel Xeon).", "HSE06 single point with band energies (8 atoms, 60 k-points, bands at 8 k-points, spin-polarised): 54 min on 32 vCPUs (Intel Xeon).", "PBEsol+U single point, 3 runs (8 atoms, 12 k-points, spin-polarised): 21 to 55 s each on 4 vCPUs (Intel Xeon), summing to 1.7 min.", "PBEsol+U search for the lowest filling of the orbitals (8 atoms, 12 k-points, spin-polarised, light settings): 4.2 min on 4 vCPUs (Intel Xeon).", "Together these used 36 vCPU-hours."]}}